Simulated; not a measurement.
{"formula": "Mg8RuIr2", "space_group": "Immm", "property": "plasma frequency and Fermi velocity", "method": {"name": "r²SCAN", "program": "The DFT code and BoltzTraP2 26.3.1", "known_error": "In our tests on 28 metals, its plasma frequencies missed the measured ones by 13% in the median and were mostly too high, most of all in the magnets Fe and FeSn, at 1.7 and 2.6 times the measured."}, "notes": ["BoltzTraP2 interpolated the bands from 485 irreducible k-points. The sums over the Fermi surface are at 300 K, without spin–orbit coupling. The plasma frequency is Drude's, unscreened. All electrons are taken to have one mean free path λ, which isn't calculated. Correlations that make electrons heavier are left out."], "structure": {"cell": {"a": 4.32, "b": 7.241, "c": 12.265}, "sites": [["Mg", "4g", 0, 0.3119, 0], ["Mg", "4i", 0, 0, 0.144], ["Mg", "8l", 0, 0.2152, 0.3443], ["Ru", "2b", 0, 0.5, 0.5], ["Ir", "4j", 0.5, 0, 0.2997]], "relaxed_in": "r²SCAN", "starting_structure": "a calculated one from the Alexandria database"}, "values": {"plasma_frequency_eV": 3.61, "rms_fermi_velocity_1e5_m_per_s": 5.0, "resistivity_times_mean_free_path_1e-16_ohm_m2": 20.1, "lowest_plasma_frequency_eV": 2.86, "highest_plasma_frequency_eV": 4.29, "resistivity_times_mean_free_path_along_best_axis_1e-16_ohm_m2": 14.7, "resistivity_times_mean_free_path_along_worst_axis_1e-16_ohm_m2": 31.1}, "ground_state": {"method": "r²SCAN", "program": "dft", "energy_above_hull_meV_per_atom": 71, "magnetic_order": "none"}, "notes_on_the_results": {"notes": ["The plasma frequency is 4.29 eV along a, 3.52 along b and 2.86 along c, with a root mean square of 3.61. On their own k-mesh, these sums have 0.35 states per eV and atom at the Fermi level.", "The resistivity times λ is 14.7 × 10⁻¹⁶ Ω m² along a, 20.5 along b and 31.1 along c, with a harmonic mean of 20.1."]}, "run_times": {"this_property": ["r²SCAN single point with band energies, 5 runs (11 atoms, 240 k-points): from 9 s (bands at 77 k-points) to 19 s (bands at 320 k-points) on 16 vCPUs (AMD EPYC), summing to 76 s.", "BoltzTraP2, band interpolation and Boltzmann transport, 3 runs (11 atoms, 6 bands): from 5 s (188 irreducible k-points) to 7 s (485 irreducible k-points) on 4 vCPUs (AMD EPYC), summing to 19 s.", "Together these used 22 vCPU-minutes."]}}